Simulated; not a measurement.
{"formula": "AgMg2AlTe4", "space_group": "I-42m", "property": "surface energy and band edges", "of": {"face": "(1 1 0)", "terminations": ["AgAlTe2, with Te at 2.15 Å beneath it as cut", "Te, with 2 Mg at 0.11 Å beneath it as cut"]}, "method": {"name": "r²SCAN+rVV10 on a slab, with HSE06 for the band edges that are marked so", "program": "dft", "known_error": "In our tests on ten faces, ionisation energies were on average 0.4 eV off in HSE06 and 0.8 in r²SCAN, and up to 1.1 and 1.7 too low (MgO), and seven faces' affinities 0.3 and 0.4 eV off on average, and up to 0.9 and 1.2; the surface energy is untested."}, "notes": ["The band edges are the crystal's own, and leave out the face's states in the gap, which either side may hold.", "The cut breaks 3.6 Mg–Te (2.78 Å), 1.8 Ag–Te (2.81 Å) and 1.8 Al–Te (2.62 Å) bonds per nm², for the two new faces together.", "The slab's two sides differ, so its energy and stress are their means, and any pair of numbers is in the order of the terminations.", "The slab is bare and stoichiometric. A learned potential (PET-OMat) chose its cut and starting positions, from which r²SCAN+rVV10 relaxed it, with its middle held. A reconstruction may have been missed.", "The remaining notes are on the crystal's structure and ground state.", "r²SCAN+rVV10 puts Cu's and Ag's filled d levels too high, so such a compound's gap is typically 0.6 to 1.1 eV too narrow, and can close.", "With spin–orbit coupling a gap in r²SCAN+rVV10 is usually too narrow, so it needn't be nearer the real one than the gap without."], "values": {"mean_surface_energy_J_per_m2": 0.46, "ionisation_energy_eV": [5.79, 5.77], "electron_affinity_eV": [3.47, 3.46], "ionisation_energy_hse06_eV": [6.05, 6.05], "electron_affinity_hse06_eV": [3.37, 3.38], "empty_surface_states_below_conduction_bottom_eV": 0.14, "mean_tensile_surface_stress_averaged_over_directions_N_per_m": 0.4, "outer_atoms_move_out_from_slab_middle_A": [{"Te": 0.21, "Al": -0.59, "Ag": -0.65}, {"Te": 0.42}]}, "structure": {"cell": {"a": 6.402, "c": 12.414}, "sites": [["Ag", "2a", 0, 0, 0], ["Mg", "4d", 0, 0.5, 0.25], ["Al", "2b", 0, 0, 0.5], ["Te", "8i", 0.2378, 0.2378, 0.3794]], "relaxed_in": "r²SCAN+rVV10", "starting_structure": "a calculated one from the Alexandria database", "slab": {"atoms": 40, "thickness_A": 22.6, "surface_cell": {"a": 7.68, "b": 7.68, "gamma": 107.8}}}, "ground_state": {"method": "r²SCAN+rVV10", "program": "dft", "energy_above_hull_meV_per_atom": 6, "magnetic_order": "none"}, "notes_on_the_results": {"notes": ["The values leave out spin–orbit coupling, which takes the crystal's gap from 2.31 to 2.12 eV, and can move both band edges."]}, "run_times": {"this_property": ["The learned potential PET-OMat, first guess at the structure, which DFT may not use (8 atoms): 7 s on 4 vCPUs (Intel Xeon).", "The learned potential PET-OMat, screening and relaxations of candidate slabs, 3 runs (at most 128 atoms): from 55 s (1 face) to 5.9 min (13 faces) on 16 vCPUs (AMD EPYC), summing to 8.0 min.", "r²SCAN+rVV10 single point, 8 runs (cell with vacuum): from 15 s (48 atoms, 2 k-points) to 69 s (64 atoms, 8 k-points) on 16 vCPUs (AMD EPYC), summing to 4.1 min.", "r²SCAN+rVV10 single point, 5 runs: from 20 s (8 atoms, 4×4×4 k-mesh) to 70 s (16 atoms, 40 k-points) on 4 vCPUs (Intel Xeon), summing to 3.6 min.", "r²SCAN+rVV10 relaxation in a fixed cell, 6 runs (cell with vacuum): from 18 s (24 atoms, 9 k-points, 6 steps) to 1.7 min (64 atoms, 6 k-points, 5 steps) on 16 vCPUs (AMD EPYC), summing to 4.7 min.", "r²SCAN+rVV10 single point with band energies, 3 runs (cell with vacuum): from 47 s (32 atoms, 16 k-points, bands at 16 k-points) to 3.0 min (64 atoms, 8 k-points, bands at 14 k-points) on 16 vCPUs (AMD EPYC), summing to 4.7 min.", "r²SCAN+rVV10 single point with band energies, 2 runs (8 atoms, bands at 1 k-point): 18 s (32 k-points) and 22 s (75 k-points) on 4 vCPUs (Intel Xeon).", "HSE06 single point with band energies (8 atoms, 75 k-points, bands at 3 k-points): 32 s on 16 vCPUs (AMD EPYC).", "HSE06 single point, 2 runs (24 atoms, 4 k-points, cell with vacuum): 4.8 to 7.3 min each on 16 vCPUs (AMD EPYC).", "HSE06 single point (48 atoms, 2 k-points, cell with vacuum): 12 min on 32 vCPUs (AMD EPYC).", "Together these used 16 vCPU-hours.", "These runs were for 3 cuts of its faces together."]}}